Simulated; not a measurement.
{"formula": "SrBi2Ta2O9", "space_group": "Cmc2_1", "property": "core-level shift in X-ray photoemission", "of": {"line": "Sr 3d", "reference": "strontium, in space group 225"}, "method": {"name": "r²SCAN without spin–orbit coupling, with a core electron taken out of one atom in a supercell of 168 atoms, and the valence electrons relaxed (ΔSCF). Our own script subtracts the reference crystal's result", "program": "VASP 6.6.1, with our DFT code and pydefect 0.10.1 for a charged supercell's images", "known_error": "In our tests on 16 lines of oxides with a gap, 11 shifts were 0.4 to 1.5 eV above the measured ones, by 1.1 on average, and the others, which were Ti's and those of the narrow-gap Bi₂O₂Se, were up to 0.8 below them."}, "notes": ["The hole leaves the supercell charged. The screening part includes a correction of +0.29 eV for its periodic images, with the electrons' permittivity of 5.1 to 5.2 that our DFT code gives in r²SCAN.", "Counted from the valence band's top, as the known error's measurements of such crystals are too, a shift tells as much of that top as of the atom's charge. Counted from the Fermi level, as most spectra are, the line would lie higher by up to that top's real distance from the conduction band. The top is r²SCAN's, whose error differs between kinds of state, so a small shift between two crystals with unlike tops may be the functional's.", "A positive shift is a higher binding energy than the reference's. The initial-state part is from the level's depth in the ground state, and the screening part is positive where the hole is screened less well than in the reference. Satellites, vibrations and surfaces are left out.", "The level's depth is from the crystal's own cell, and the screening part from two runs of the supercell with the same settings, with the hole and without. There the hole's atom is a species of its own, and the others may have softer PAW files.", "The reference was calculated at its measured structure."], "structure": {"cell": {"a": 25.136, "b": 5.553, "c": 5.558}, "sites": [["Sr", "4a", 0, 0.2479, 0], ["Bi", "8b", 0.1999, 0.2819, 0.0865], ["Ta", "8b", 0.0833, 0.2521, 0.4971], ["O", "4a", 0, 0.2068, 0.4828], ["O", "8b", 0.0675, 0.491, 0.7453], ["O", "8b", 0.0836, 0.0132, 0.2252], ["O", "8b", 0.1567, 0.317, 0.4772], ["O", "8b", 0.2502, 0.0203, 0.2954]], "relaxed_in": "r²SCAN", "starting_structure": "a measured one from the Crystallography Open Database"}, "values": {"binding_energy_from_the_valence_band_top_eV": 130.92, "binding_energy_shift_eV": -3.28, "initial_state_part_eV": -4.86, "screening_part_eV": 1.58, "counted_from": "the valence band's top", "reference_counted_from": "the Fermi level"}, "ground_state": {"method": "r²SCAN", "program": "our DFT code", "energy_above_hull_meV_per_atom": 0, "magnetic_order": "none"}, "notes_on_the_results": {"notes": ["The remaining notes are on the crystal's structure and ground state.", "Without spin–orbit coupling, a wide gap in r²SCAN of an oxide of Bi is typically within about 10% of the measured edge of absorption."]}, "run_times": {"this_property": ["Our DFT code, r²SCAN DFPT permittivity and Born charges with their ground state (28 atoms, 60 k-points, further k-points of its own for the field's response): 49 s on 16 vCPUs (AMD EPYC).", "pydefect, image-charge correction: 2 s on 4 vCPUs (AMD EPYC).", "Its runs, timed or not, include those on its reference."]}}